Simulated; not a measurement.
{"material": "amorphous Ho₂O₃ on Ge", "family": "amorphous insulators on silicon, germanium and other cubic channels", "design": {"channel": "Ge", "host": "Ho", "guest": null, "share": 0.3, "nitrogen": 0}, "what": "one periodic stack of amorphous Ho₂O₃ and Ge(001), with two interfaces", "formula": "Ho48Ge88O88", "method": "A stack is periodic, with two abrupt interfaces on Ge(001), and has no native oxide, interlayer, hydrogen or fixed charge. The insulator has just enough extra anions to take the electrons of the faces' cut bonds. The insulator was melted and quenched between the faces by the learned potential PET-MAD, with every mass set to 25 u, under restraints that keep the channel whole, its back bonds free of anions, the anions apart and the film unpolarised. Then r²SCAN relaxed it for up to about eight steps at one k-point, with the channel's inner planes held, and lined up the two sides by the potentials at their atoms. The insulator's edges are medians over 6 cells of the glass alone, which PET-MAD quenched and r²SCAN relaxed. They are from PBE0 with 1/ε∞ of exact exchange, in one snapshot of PET-MAD's zero-point and 300 K vibrations. The channel's edges are HSE06's at r²SCAN's lattice, with the valence edge raised as spin–orbit coupling raises r²SCAN's. The code is our DFT code, but for the channel's lattice and spin–orbit shift and the glass's ε∞, which are VASP's.", "check_against_measurements": {"summary": "This method failed its check, against internal photoemission from one group on 12 channels and photoemission from seven groups on silicon. Between channels, a change in the insulator's conduction edge over the channel's valence edge was 0.68 eV off (root mean square), where 0.5 was allowed and predicting no change gives 0.70. A change of insulator was 0.69 eV off for electrons, against 0.64, and 0.87 for holes, against 0.92. Without silica, both were about twice as far off as predicting no change. Against internal photoemission, the conduction edges of insulators other than silica lay 0.5 eV too low on silicon, on average, and 0.5 eV too high on germanium. Barriers for holes were 0.7 eV too high on average, and Al₂O₃'s and HfO₂'s on silicon 0.9 to 2.3 eV too high. Nine of the alloy channels weren't compared, SiGe among them. The channel's gap, which the barrier for electrons subtracts, is unchecked, as are the density, the permittivity and the bonds.", "properties": {}}, "known_limit": "Where our DFT code holds a lanthanide's 4f shell in the core, it uses pslibrary's PAW files with an added f projector. That projector was set by agreement with VASP, so a repeat in VASP isn't wholly independent.", "caveats": ["The potential feels no long-range field, and it sets where the ions near the interface end up, and so the interface's dipole. Melting eight pairs again in r²SCAN moved their mean barriers by up to 0.7 eV, and the standard errors leave that out.", "A stack has a gap if r²SCAN gives it over 0.3 eV at its one k-point. The others are averaged in, and the mean is unsound if they are the majority.", "The learned potential treated Ho as Y. DFT has Ho with its 4f shell in the core, so the edges leave out any 4f levels.", "By our own rule, a cell is partly crystallised if its cations' strongest Bragg peak is over half a perfect crystal's. Glassy ones have 0.15 to 0.4 of it, and some lie between.", "The hybrid's gaps of these glasses can miss those of real films by about 2 eV either way. Silica's is 9.9 eV against a measured 8.9 (Afanas'ev and Stesmans, 2000)."], "this_stack": {"electron_barrier_ev": 2.758, "hole_barrier_ev": 1.868, "r2scan_gap_at_one_k_point_ev": 0.316}, "mean_of_all_stacks": {"electron_barrier_ev": 2.266, "hole_barrier_ev": 2.36, "percent_with_a_gap": 90.0}, "partly_crystallised": false, "strongest_bragg_peak_of_the_cations": 0.316, "mean_atom_of_the_channel_faces": {"bonds_to_insulator_anions": 1.938, "bonds_to_insulator_cations": 0.0, "bonds_along_the_face": 0.125, "share_with_under_four_bonds": 0.125}, "largest_force_left_ev_angstrom": 0.346, "quench_ps": 13.8, "structure_from_learned_potential": {"lattice_angstrom": [[11.361, 0.0, 0.0], [0.0, 11.361, 0.0], [0.0, 0.0, 32.598]], "sites_fractional": [["Ge", 0.9858, 0.9939, 0.4302], ["Ge", 0.2919, 0.2723, 0.4474], ["Ge", 0.0015, 0.4956, 0.4301], ["Ge", 0.3083, 0.7796, 0.4288], ["Ge", 0.5179, 0.0037, 0.4368], ["Ge", 0.7854, 0.2818, 0.4539], ["Ge", 0.5057, 0.4903, 0.4353], ["Ge", 0.8018, 0.7616, 0.4371], ["Ge", 0.1427, 0.3662, 0.3962], ["Ge", 0.3915, 0.1389, 0.3954], ["Ge", 0.1373, 0.8786, 0.3933], ["Ge", 0.3985, 0.626, 0.3879], ["Ge", 0.6489, 0.3689, 0.3964], ["Ge", 0.8688, 0.1441, 0.3947], ["Ge", 0.6481, 0.8749, 0.3953], ["Ge", 0.8881, 0.628, 0.3866], ["Ge", 0.0068, 0.2523, 0.3504], ["Ge", 0.259, 0.0099, 0.351], ["Ge", 0.0125, 0.758, 0.3474], ["Ge", 0.2546, 0.5023, 0.3502], ["Ge", 0.5111, 0.2603, 0.3499], ["Ge", 0.7565, 0.0084, 0.3497], ["Ge", 0.5161, 0.7601, 0.348], ["Ge", 0.7514, 0.5028, 0.349], ["Ge", 0.125, 0.125, 0.3049], ["Ge", 0.375, 0.375, 0.3049], ["Ge", 0.125, 0.625, 0.3049], ["Ge", 0.375, 0.875, 0.3049], ["Ge", 0.625, 0.125, 0.3049], ["Ge", 0.875, 0.375, 0.3049], ["Ge", 0.625, 0.625, 0.3049], ["Ge", 0.875, 0.875, 0.3049], ["Ge", 0.0, 0.0, 0.2614], ["Ge", 0.25, 0.25, 0.2614], ["Ge", 0.0, 0.5, 0.2614], ["Ge", 0.25, 0.75, 0.2614], ["Ge", 0.5, 0.0, 0.2614], ["Ge", 0.75, 0.25, 0.2614], ["Ge", 0.5, 0.5, 0.2614], ["Ge", 0.75, 0.75, 0.2614], ["Ge", 0.125, 0.375, 0.2178], ["Ge", 0.375, 0.125, 0.2178], ["Ge", 0.125, 0.875, 0.2178], ["Ge", 0.375, 0.625, 0.2178], ["Ge", 0.625, 0.375, 0.2178], ["Ge", 0.875, 0.125, 0.2178], ["Ge", 0.625, 0.875, 0.2178], ["Ge", 0.875, 0.625, 0.2178], ["Ge", 0.0, 0.25, 0.1743], ["Ge", 0.25, 0.0, 0.1743], ["Ge", 0.0, 0.75, 0.1743], ["Ge", 0.25, 0.5, 0.1743], ["Ge", 0.5, 0.25, 0.1743], ["Ge", 0.75, 0.0, 0.1743], ["Ge", 0.5, 0.75, 0.1743], ["Ge", 0.75, 0.5, 0.1743], ["Ge", 0.125, 0.125, 0.1307], ["Ge", 0.375, 0.375, 0.1307], ["Ge", 0.125, 0.625, 0.1307], ["Ge", 0.375, 0.875, 0.1307], ["Ge", 0.625, 0.125, 0.1307], ["Ge", 0.875, 0.375, 0.1307], ["Ge", 0.625, 0.625, 0.1307], ["Ge", 0.875, 0.875, 0.1307], ["Ge", 0.0024, 0.0009, 0.0864], ["Ge", 0.2429, 0.2508, 0.0887], ["Ge", 0.9911, 0.5084, 0.0862], ["Ge", 0.2484, 0.7501, 0.0853], ["Ge", 0.5043, 0.9979, 0.0853], ["Ge", 0.7443, 0.2515, 0.083], ["Ge", 0.5037, 0.501, 0.0859], ["Ge", 0.7433, 0.7508, 0.086], ["Ge", 0.1127, 0.3742, 0.0464], ["Ge", 0.3733, 0.1295, 0.0466], ["Ge", 0.1273, 0.8798, 0.041], ["Ge", 0.3739, 0.6224, 0.042], ["Ge", 0.6291, 0.3931, 0.0356], ["Ge", 0.866, 0.108, 0.0419], ["Ge", 0.6144, 0.8601, 0.0385], ["Ge", 0.851, 0.6191, 0.0402], ["Ge", 0.9754, 0.254, 0.0027], ["Ge", 0.2835, 0.9846, 0.9982], ["Ge", 0.9749, 0.7662, 0.0039], ["Ge", 0.2772, 0.4559, 0.0056], ["Ge", 0.446, 0.2975, 0.0056], ["Ge", 0.7563, 0.9692, 0.9935], ["Ge", 0.4801, 0.74, 0.9872], ["Ge", 0.7209, 0.5454, 0.9713], ["Ho", 0.4603, 0.053, 0.9243], ["Ho", 0.8174, 0.9874, 0.6072], ["O", 0.4109, 0.9001, 0.9793], ["O", 0.3882, 0.3986, 0.4549], ["O", 0.1077, 0.5865, 0.6352], ["O", 0.3735, 0.9242, 0.8811], ["Ho", 0.9732, 0.9709, 0.6965], ["Ho", 0.9795, 0.4205, 0.762], ["O", 0.067, 0.8369, 0.6585], ["Ho", 0.9865, 0.4376, 0.9311], ["Ho", 0.6696, 0.7504, 0.8066], ["O", 0.3475, 0.2943, 0.7788], ["Ho", 0.6395, 0.646, 0.5287], ["Ho", 0.9182, 0.5364, 0.5215], ["O", 0.5256, 0.7801, 0.5506], ["O", 0.4765, 0.7251, 0.7875], ["O", 0.7918, 0.0681, 0.7108], ["O", 0.901, 0.8748, 0.4536], ["O", 0.6298, 0.2553, 0.7246], ["Ho", 0.9853, 0.9136, 0.8123], ["O", 0.321, 0.8169, 0.6144], ["O", 0.8377, 0.3324, 0.8032], ["Ho", 0.2882, 0.1726, 0.5664], ["Ho", 0.3989, 0.89, 0.5196], ["Ho", 0.495, 0.6885, 0.716], ["O", 0.6298, 0.0382, 0.6205], ["O", 0.824, 0.8556, 0.6621], ["O", 0.8022, 0.1292, 0.5608], ["Ho", 0.1992, 0.9892, 0.885], ["O", 0.0459, 0.0622, 0.4719], ["Ho", 0.9586, 0.228, 0.8504], ["Ho", 0.4582, 0.2277, 0.8377], ["O", 0.3646, 0.0639, 0.791], ["Ho", 0.4585, 0.6895, 0.6089], ["Ho", 0.7691, 0.1852, 0.7649], ["O", 0.3351, 0.7111, 0.4756], ["O", 0.626, 0.6043, 0.8516], ["O", 0.8556, 0.3743, 0.8874], ["O", 0.9255, 0.8742, 0.5702], ["Ho", 0.5142, 0.5495, 0.9036], ["O", 0.7579, 0.5719, 0.7714], ["Ho", 0.1805, 0.682, 0.5139], ["O", 0.0895, 0.3127, 0.8033], ["O", 0.4815, 0.4084, 0.8562], ["O", 0.7877, 0.5955, 0.5659], ["O", 0.3902, 0.9092, 0.4451], ["Ho", 0.8038, 0.4981, 0.8361], ["Ho", 0.3946, 0.8876, 0.8154], ["O", 0.9664, 0.8363, 0.75], ["O", 0.8723, 0.863, 0.9722], ["Ho", 0.9576, 0.2415, 0.5853], ["O", 0.2543, 0.0558, 0.9505], ["Ho", 0.7309, 0.2472, 0.9254], ["O", 0.5517, 0.5281, 0.4851], ["Ho", 0.2168, 0.6721, 0.9203], ["O", 0.1052, 0.8322, 0.9003], ["Ho", 0.6611, 0.4474, 0.7282], ["O", 0.1234, 0.369, 0.7136], ["O", 0.3859, 0.5638, 0.6567], ["Ho", 0.2185, 0.7243, 0.6605], ["O", 0.2826, 0.2415, 0.4988], ["O", 0.5842, 0.1531, 0.8868], ["O", 0.5882, 0.9004, 0.833], ["O", 0.5127, 0.2717, 0.5553], ["O", 0.3592, 0.2909, 0.6906], ["Ho", 0.9622, 0.7275, 0.6133], ["O", 0.5472, 0.5299, 0.5794], ["O", 0.6148, 0.6646, 0.9644], ["O", 0.6218, 0.3651, 0.6528], ["O", 0.6706, 0.7967, 0.7387], ["Ho", 0.4671, 0.1663, 0.739], ["O", 0.004, 0.5876, 0.7254], ["O", 0.103, 0.1232, 0.5635], ["O", 0.0916, 0.0744, 0.837], ["Ho", 0.1902, 0.1569, 0.7837], ["O", 0.6778, 0.0521, 0.9573], ["Ho", 0.0469, 0.9742, 0.5314], ["O", 0.6426, 0.4391, 0.9402], ["O", 0.87, 0.6037, 0.653], ["O", 0.4363, 0.2402, 0.9548], ["Ho", 0.7615, 0.2322, 0.6672], ["O", 0.0557, 0.5863, 0.8937], ["Ho", 0.4289, 0.9792, 0.6331], ["Ho", 0.7064, 0.0402, 0.8491], ["Ho", 0.1349, 0.7014, 0.7639], ["Ho", 0.1798, 0.2106, 0.6726], ["O", 0.0752, 0.2404, 0.9622], ["Ho", 0.8332, 0.6922, 0.7137], ["Ho", 0.1543, 0.4722, 0.584], ["O", 0.8497, 0.3638, 0.6259], ["O", 0.9235, 0.1116, 0.6418], ["Ho", 0.4407, 0.3835, 0.637], ["O", 0.2965, 0.1171, 0.6309], ["O", 0.0427, 0.637, 0.5568], ["O", 0.8606, 0.0652, 0.807], ["O", 0.0582, 0.6924, 0.9671], ["O", 0.2047, 0.8707, 0.5235], ["O", 0.4868, 0.0226, 0.6979], ["O", 0.8491, 0.353, 0.7134], ["Ho", 0.7212, 0.5103, 0.6241], ["O", 0.5271, 0.8022, 0.6589], ["O", 0.4817, 0.5062, 0.7468], ["Ho", 0.6049, 0.1167, 0.5525], ["O", 0.8613, 0.3303, 0.9756], ["O", 0.609, 0.1507, 0.8001], ["O", 0.8539, 0.8114, 0.849], ["O", 0.2943, 0.5695, 0.5479], ["O", 0.8356, 0.1323, 0.8899], ["O", 0.2397, 0.5424, 0.787], ["Ho", 0.6573, 0.9306, 0.6913], ["Ho", 0.2419, 0.2672, 0.9303], ["O", 0.0088, 0.3936, 0.5477], ["O", 0.1804, 0.8425, 0.8085], ["Ho", 0.2982, 0.4326, 0.733], ["O", 0.0563, 0.5839, 0.4703], ["O", 0.0938, 0.3274, 0.6282], ["O", 0.3249, 0.1632, 0.8823], ["O", 0.6577, 0.5932, 0.6869], ["O", 0.1136, 0.0958, 0.7238], ["O", 0.3137, 0.3582, 0.5857], ["O", 0.2298, 0.4676, 0.953], ["O", 0.9838, 0.5442, 0.8145], ["O", 0.2839, 0.7123, 0.722], ["O", 0.8407, 0.5867, 0.939], ["Ho", 0.4274, 0.5516, 0.8122], ["Ho", 0.9924, 0.4552, 0.668], ["O", 0.8888, 0.4108, 0.4578], ["Ho", 0.1456, 0.4802, 0.8436], ["O", 0.5505, 0.023, 0.4888], ["Ho", 0.9369, 0.7441, 0.9077], ["O", 0.4013, 0.6814, 0.9446], ["O", 0.3174, 0.5864, 0.8701], ["Ho", 0.4261, 0.4275, 0.5326], ["O", 0.4242, 0.0296, 0.5635], ["O", 0.1052, 0.3361, 0.8878], ["O", 0.7765, 0.6802, 0.4813]]}, "structure_after_r2scan": {"lattice_angstrom": [[11.361, 0.0, 0.0], [0.0, 11.361, 0.0], [0.0, 0.0, 32.598]], "sites_fractional": [["Ge", 0.9758, 0.9883, 0.4339], ["Ge", 0.2843, 0.2682, 0.4486], ["Ge", 0.9926, 0.4934, 0.433], ["Ge", 0.2981, 0.7731, 0.4315], ["Ge", 0.505, 0.9978, 0.4406], ["Ge", 0.7794, 0.2798, 0.4555], ["Ge", 0.4962, 0.4853, 0.4381], ["Ge", 0.789, 0.7553, 0.4392], ["Ge", 0.1348, 0.3649, 0.3981], ["Ge", 0.3864, 0.1343, 0.3966], ["Ge", 0.1301, 0.8772, 0.3942], ["Ge", 0.3921, 0.6228, 0.389], ["Ge", 0.6425, 0.3669, 0.3965], ["Ge", 0.8639, 0.1416, 0.3949], ["Ge", 0.6389, 0.8732, 0.3972], ["Ge", 0.8822, 0.6257, 0.3882], ["Ge", 0.0034, 0.2495, 0.3511], ["Ge", 0.2555, 0.0065, 0.3517], ["Ge", 0.0077, 0.7545, 0.3485], ["Ge", 0.2506, 0.4977, 0.3512], ["Ge", 0.507, 0.2569, 0.3507], ["Ge", 0.7526, 0.0044, 0.3508], ["Ge", 0.5116, 0.7566, 0.3492], ["Ge", 0.7486, 0.5002, 0.3495], ["Ge", 0.125, 0.125, 0.3049], ["Ge", 0.375, 0.375, 0.3049], ["Ge", 0.125, 0.625, 0.3049], ["Ge", 0.375, 0.875, 0.3049], ["Ge", 0.625, 0.125, 0.3049], ["Ge", 0.875, 0.375, 0.3049], ["Ge", 0.625, 0.625, 0.3049], ["Ge", 0.875, 0.875, 0.3049], ["Ge", 0.0, 0.0, 0.2614], ["Ge", 0.25, 0.25, 0.2614], ["Ge", 0.0, 0.5, 0.2614], ["Ge", 0.25, 0.75, 0.2614], ["Ge", 0.5, 0.0, 0.2614], ["Ge", 0.75, 0.25, 0.2614], ["Ge", 0.5, 0.5, 0.2614], ["Ge", 0.75, 0.75, 0.2614], ["Ge", 0.125, 0.375, 0.2178], ["Ge", 0.375, 0.125, 0.2178], ["Ge", 0.125, 0.875, 0.2178], ["Ge", 0.375, 0.625, 0.2178], ["Ge", 0.625, 0.375, 0.2178], ["Ge", 0.875, 0.125, 0.2178], ["Ge", 0.625, 0.875, 0.2178], ["Ge", 0.875, 0.625, 0.2178], ["Ge", 0.0, 0.25, 0.1743], ["Ge", 0.25, 0.0, 0.1743], ["Ge", 0.0, 0.75, 0.1743], ["Ge", 0.25, 0.5, 0.1743], ["Ge", 0.5, 0.25, 0.1743], ["Ge", 0.75, 0.0, 0.1743], ["Ge", 0.5, 0.75, 0.1743], ["Ge", 0.75, 0.5, 0.1743], ["Ge", 0.125, 0.125, 0.1307], ["Ge", 0.375, 0.375, 0.1307], ["Ge", 0.125, 0.625, 0.1307], ["Ge", 0.375, 0.875, 0.1307], ["Ge", 0.625, 0.125, 0.1307], ["Ge", 0.875, 0.375, 0.1307], ["Ge", 0.625, 0.625, 0.1307], ["Ge", 0.875, 0.875, 0.1307], ["Ge", 0.0051, 0.9986, 0.0875], ["Ge", 0.2391, 0.2549, 0.0878], ["Ge", 0.9894, 0.5093, 0.0842], ["Ge", 0.2506, 0.7447, 0.0854], ["Ge", 0.5034, 0.9977, 0.0871], ["Ge", 0.7544, 0.2439, 0.0854], ["Ge", 0.5041, 0.5007, 0.0855], ["Ge", 0.7413, 0.7518, 0.0854], ["Ge", 0.1127, 0.3786, 0.0421], ["Ge", 0.3676, 0.1213, 0.0486], ["Ge", 0.1225, 0.8703, 0.0424], ["Ge", 0.376, 0.6203, 0.0399], ["Ge", 0.6138, 0.3571, 0.0416], ["Ge", 0.8724, 0.107, 0.0429], ["Ge", 0.6044, 0.8598, 0.0401], ["Ge", 0.8427, 0.6196, 0.0361], ["Ge", 0.9697, 0.2569, 0.0015], ["Ge", 0.2722, 0.9818, 1.0], ["Ge", 0.9673, 0.7734, 0.0004], ["Ge", 0.2923, 0.4489, 0.0024], ["Ge", 0.4377, 0.2784, 0.0039], ["Ge", 0.7501, 0.9729, 0.0], ["Ge", 0.4631, 0.7449, 0.9841], ["Ge", 0.6966, 0.5733, 0.9677], ["Ho", 0.4224, 0.0314, 0.9197], ["Ho", 0.792, 0.978, 0.6095], ["O", 0.3997, 0.9009, 0.9775], ["O", 0.3759, 0.3963, 0.4555], ["O", 0.0761, 0.5721, 0.6372], ["O", 0.3058, 0.8923, 0.8834], ["Ho", 0.9444, 0.9543, 0.6974], ["Ho", 0.9439, 0.4074, 0.7632], ["O", 0.0414, 0.816, 0.6615], ["Ho", 0.9514, 0.4228, 0.9251], ["Ho", 0.6264, 0.7378, 0.8091], ["O", 0.3167, 0.2806, 0.7784], ["Ho", 0.6214, 0.6378, 0.5315], ["Ho", 0.8996, 0.5342, 0.5243], ["O", 0.504, 0.7685, 0.5518], ["O", 0.4389, 0.7153, 0.7876], ["O", 0.7606, 0.053, 0.7103], ["O", 0.8886, 0.8684, 0.4549], ["O", 0.5958, 0.239, 0.7248], ["Ho", 0.9603, 0.8975, 0.8133], ["O", 0.299, 0.8034, 0.6123], ["O", 0.8026, 0.3134, 0.8029], ["Ho", 0.2608, 0.1613, 0.5688], ["Ho", 0.3796, 0.8815, 0.5225], ["Ho", 0.466, 0.6767, 0.7172], ["O", 0.6009, 0.0204, 0.6215], ["O", 0.7968, 0.8436, 0.6631], ["O", 0.7711, 0.1249, 0.5664], ["Ho", 0.152, 0.0019, 0.8884], ["O", 0.0265, 0.0532, 0.4775], ["Ho", 0.9227, 0.2129, 0.8461], ["Ho", 0.4252, 0.2065, 0.8353], ["O", 0.3331, 0.0529, 0.7936], ["Ho", 0.4374, 0.6758, 0.6099], ["Ho", 0.737, 0.1689, 0.7636], ["O", 0.3176, 0.7034, 0.4782], ["O", 0.575, 0.5772, 0.8487], ["O", 0.818, 0.3546, 0.8867], ["O", 0.9038, 0.8669, 0.5742], ["Ho", 0.4532, 0.5252, 0.905], ["O", 0.7239, 0.5511, 0.7709], ["Ho", 0.165, 0.6729, 0.5174], ["O", 0.0566, 0.3007, 0.8029], ["O", 0.4154, 0.3855, 0.8602], ["O", 0.7703, 0.5929, 0.5693], ["O", 0.3792, 0.9014, 0.4483], ["Ho", 0.7582, 0.4767, 0.8338], ["Ho", 0.3471, 0.8717, 0.8157], ["O", 0.9387, 0.8238, 0.7504], ["O", 0.86, 0.8736, 0.9762], ["Ho", 0.9303, 0.2322, 0.5875], ["O", 0.2302, 0.047, 0.9527], ["Ho", 0.7072, 0.2183, 0.9254], ["O", 0.5391, 0.5157, 0.4886], ["Ho", 0.2056, 0.7138, 0.9074], ["O", 0.0583, 0.8401, 0.8839], ["Ho", 0.6254, 0.4321, 0.726], ["O", 0.0914, 0.354, 0.7151], ["O", 0.3558, 0.546, 0.6521], ["Ho", 0.1958, 0.7074, 0.6571], ["O", 0.2768, 0.2383, 0.5004], ["O", 0.5568, 0.1308, 0.8869], ["O", 0.5439, 0.8853, 0.8388], ["O", 0.4896, 0.2679, 0.568], ["O", 0.3294, 0.2774, 0.691], ["Ho", 0.9323, 0.7135, 0.6162], ["O", 0.5295, 0.5215, 0.5792], ["O", 0.61, 0.706, 0.9639], ["O", 0.5946, 0.3579, 0.6564], ["O", 0.6369, 0.7835, 0.7411], ["Ho", 0.4338, 0.1536, 0.7369], ["O", 0.9679, 0.5718, 0.7282], ["O", 0.0765, 0.1137, 0.5661], ["O", 0.0627, 0.0665, 0.8347], ["Ho", 0.1586, 0.148, 0.782], ["O", 0.6784, 0.0633, 0.9651], ["Ho", 0.0288, 0.9599, 0.5358], ["O", 0.5992, 0.4633, 0.9499], ["O", 0.8402, 0.5909, 0.6561], ["O", 0.4215, 0.2154, 0.9549], ["Ho", 0.7332, 0.2202, 0.6682], ["O", 0.0467, 0.584, 0.8951], ["Ho", 0.4023, 0.9649, 0.6336], ["Ho", 0.6753, 0.0222, 0.8469], ["Ho", 0.1079, 0.6926, 0.7575], ["Ho", 0.1493, 0.1983, 0.6729], ["O", 0.0696, 0.2499, 0.9604], ["Ho", 0.7995, 0.6759, 0.7162], ["Ho", 0.1286, 0.4607, 0.5862], ["O", 0.8221, 0.3523, 0.6283], ["O", 0.8986, 0.1003, 0.6435], ["Ho", 0.4142, 0.3639, 0.6364], ["O", 0.2712, 0.1061, 0.6322], ["O", 0.024, 0.6304, 0.5593], ["O", 0.8331, 0.0532, 0.8066], ["O", 0.0487, 0.7296, 0.9581], ["O", 0.1868, 0.8617, 0.526], ["O", 0.4596, 0.0093, 0.6977], ["O", 0.8169, 0.334, 0.7153], ["Ho", 0.6956, 0.4986, 0.6255], ["O", 0.4969, 0.7893, 0.6605], ["O", 0.4497, 0.4939, 0.7466], ["Ho", 0.5772, 0.11, 0.5583], ["O", 0.8484, 0.3191, 0.9738], ["O", 0.58, 0.1343, 0.8006], ["O", 0.8145, 0.7976, 0.8457], ["O", 0.2747, 0.5561, 0.5502], ["O", 0.8077, 0.1118, 0.8884], ["O", 0.2043, 0.5326, 0.7857], ["Ho", 0.6284, 0.9145, 0.6918], ["Ho", 0.2309, 0.2702, 0.9259], ["O", 0.9811, 0.3874, 0.5508], ["O", 0.1546, 0.8254, 0.8021], ["Ho", 0.2667, 0.4183, 0.7332], ["O", 0.0414, 0.5795, 0.4744], ["O", 0.0657, 0.317, 0.6296], ["O", 0.3003, 0.1402, 0.8823], ["O", 0.6265, 0.5832, 0.6874], ["O", 0.0861, 0.0815, 0.7234], ["O", 0.2836, 0.3453, 0.5857], ["O", 0.2879, 0.4483, 0.9473], ["O", 0.9394, 0.5186, 0.8214], ["O", 0.2595, 0.6927, 0.7181], ["O", 0.8177, 0.5831, 0.9337], ["Ho", 0.3971, 0.5388, 0.8115], ["Ho", 0.963, 0.442, 0.6697], ["O", 0.8787, 0.4089, 0.4592], ["Ho", 0.1143, 0.4746, 0.8425], ["O", 0.532, 0.0202, 0.4927], ["Ho", 0.9157, 0.728, 0.9006], ["O", 0.3789, 0.6838, 0.943], ["O", 0.2931, 0.5961, 0.8667], ["Ho", 0.4051, 0.4164, 0.5361], ["O", 0.3989, 0.0217, 0.5654], ["O", 0.0835, 0.3301, 0.8863], ["O", 0.7588, 0.6747, 0.4833]]}, "definitions": "The barrier for holes is the channel's valence edge less the insulator's, and that for electrons is the insulator's conduction edge less the channel's. By our own rule, the glass's valence edge passes over one filled level for every 20 anions, which in oxides usually puts it 0.2 to 0.7 eV under the highest, and with nitrogen can put it further. Its conduction edge passes over up to as many empty levels that are spread over fewer than ten atoms.", "run_times": ["r²SCAN and HSE06 on the channel's crystal in our DFT code (8 atoms): 44 s on 16 vCPUs (Intel Xeon).", "melt, quench and vibrations of the glass with PET-MAD, 6 runs (95 atoms): 888 to 1,069 s each on 4 vCPUs (Intel Xeon).", "r²SCAN relaxation of the glass in our DFT code, 6 runs (95 atoms): 86 to 418 s each on 16 vCPUs (AMD EPYC).", "levels of the glass in our DFT code, once with HSE06 and twice with dielectric-dependent PBE0, 6 runs (95 atoms): 182 to 625 s each on 16 vCPUs (AMD EPYC, Intel Xeon).", "melt and quench of the insulator on the channel with PET-MAD, 10 runs (224 atoms): 903 to 1,505 s each on 16 vCPUs (AMD EPYC, Intel Xeon).", "r²SCAN relaxation of the stack in our DFT code, 10 runs (224 atoms): 329 to 1,108 s each on 16 vCPUs (AMD EPYC, Intel Xeon)."]}